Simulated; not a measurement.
{"formula": "HfZrCo2", "space_group": "Fm-3m", "property": "plasma frequency and Fermi velocity", "method": {"name": "r²SCAN", "program": "The DFT code and BoltzTraP2 26.3.1", "known_error": "In our tests on 28 metals, its plasma frequencies missed the measured ones by 13% in the median and were mostly too high, most of all in the magnets Fe and FeSn, at 1.7 and 2.6 times the measured."}, "notes": ["BoltzTraP2 interpolated the bands from 1661 irreducible k-points. The sums over the Fermi surface are at 300 K, without spin–orbit coupling. The plasma frequency is Drude's, unscreened. All electrons are taken to have one mean free path λ, which isn't calculated. Correlations that make electrons heavier are left out.", "These are the figures of the magnetic order that is given, and can change much with that order.", "The remaining notes are on the crystal's structure and ground state.", "r²SCAN puts the magnetic metals Cr, Fe and Co too low in energy beside many of their compounds, so one that has been made can seem unstable, most of all where that element is among its competing phases.", "r²SCAN can give a metal moments that are too large, or that the real one lacks, and can choose the wrong order."], "structure": {"cell": {"a": 6.378}, "sites": [["Hf", "4a", 0, 0, 0], ["Zr", "4b", 0.5, 0.5, 0.5], ["Co", "8c", 0.25, 0.25, 0.25]], "relaxed_in": "r²SCAN", "starting_structure": "a calculated one from the Materials Project"}, "values": {"plasma_frequency_eV": 4.4, "rms_fermi_velocity_1e5_m_per_s": 5.22, "resistivity_times_mean_free_path_1e-16_ohm_m2": 14.1, "spin_polarisation_of_current_percent": 46}, "ground_state": {"method": "r²SCAN", "program": "dft", "energy_above_hull_meV_per_atom": 3, "magnetic_order": "ferromagnetic"}, "notes_on_the_results": {"notes": ["The mean plasma frequency is 3.76 eV for the majority spin and 2.28 eV for the minority spin, which add in squares. In these sums the two spins have 0.35 and 0.09 states per eV and atom, with root-mean-square velocities of 5.02 and 5.92 × 10⁵ m/s. With one relaxation time, the current's spin polarisation is 46%, in favour of the majority spin."]}, "run_times": {"this_property": ["r²SCAN single point with band energies, 3 runs (4 atoms, 3,456 k-points, spin-polarised): from 27 s (bands at 47 k-points) to 31 s (bands at 256 k-points) on 4 vCPUs (AMD EPYC), summing to 89 s.", "r²SCAN single point with band energies, 7 runs (4 atoms, 3,456 k-points, spin-polarised): from 11 s to 20 s (both of those: bands at 320 k-points) on 16 vCPUs (AMD EPYC), summing to 1.7 min.", "BoltzTraP2, band interpolation and Boltzmann transport, 5 runs (4 atoms, 7 bands): from 10 s (47 irreducible k-points) to 46 s (1,661 irreducible k-points) on 4 vCPUs (AMD EPYC), summing to 95 s.", "Together these used 40 vCPU-minutes."]}}